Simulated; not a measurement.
{"formula": "Tm2SiO5", "space_group": "P2_1/c", "property": "refractive index and optical absorption", "method": {"name": "r²SCAN by independent particles, moved to HSE06's gap, without excitons, local fields, phonons or spin–orbit coupling", "program": "our DFT code"}, "notes": ["The 4f electrons of Tm are held in the core, so every transition from or to them is missing, and the real crystal can absorb light below these onsets.", "The onsets share the error of HSE06's gap. In our tests on 19 crystals other than halides to which it gave over 6 eV, HSE06 missed the measured gap, mostly an edge of absorption, by 0.65 eV on average, and was usually too narrow.", "The remaining notes are on the crystal's structure and ground state.", "A real form can lie above another if it is made at high pressure or temperature. DFT can also misrank two forms, as r²SCAN puts rutile above anatase, and hcp Co above bcc.", "Tm is calculated as trivalent, with its 4f electrons held in the core, so their moment and levels are left out. Its PAW file is pslibrary's, regenerated with an added f projector that was set by agreement with VASP.", "Tm's empty 4f level may really lie below the conduction band, and narrow the gap.", "The gap in r²SCAN is usually too narrow, unless a real 4f level lies inside it."], "caution": "The crystal's structure or ground state is in some doubt; see the notes after the results.", "structure": {"cell": {"a": 9.001, "b": 6.679, "c": 6.599, "beta": 103.45}, "sites": [["Tm", "4e", 0.031, 0.1211, 0.2315], ["Tm", "4e", 0.3623, 0.1404, 0.0296], ["Si", "4e", 0.2985, 0.5937, 0.0128], ["O", "4e", 0.1104, 0.1201, 0.931], ["O", "4e", 0.1141, 0.6416, 0.9837], ["O", "4e", 0.2888, 0.0654, 0.3176], ["O", "4e", 0.3644, 0.0597, 0.7028], ["O", "4e", 0.3975, 0.7076, 0.5106]], "relaxed_in": "r²SCAN", "starting_structure": "a measured one from the Crystallography Open Database"}, "values": {"refractive_index_at_long_wavelengths": 1.81, "electronic_permittivity": 3.27, "refractive_index_at_589_nm": 1.83, "refractive_index_at_589_nm_by_polarisation": {"at 33° from a": 1.82, "along b": 1.83, "at 47° from c": 1.84}, "birefringence_at_long_wavelengths": 0.019, "birefringence_at_589_nm": 0.021, "abbe_number": 62, "onset_of_direct_absorption_at_1_per_μm_eV": 6.91, "onset_above_band_gap_eV": 0.39, "onset_of_direct_absorption_at_10_per_μm_eV": 7.69, "direct_absorption_at_589_nm_per_μm": 0, "efficiency_of_an_ideal_solar_cell_0.5_μm_thick_by_direct_absorption_percent": 0.0}, "ground_state": {"method": "r²SCAN", "program": "our DFT code", "energy_above_hull_meV_per_atom": 16, "magnetic_order_without_4f_moments": "none"}, "notes_on_the_results": {"notes": ["Every transition is moved up by 1.07 eV, which makes the least direct gap 6.79 eV, as in HSE06. The band gap in HSE06 is 6.52 eV, and without phonons nothing is absorbed between the two.", "The transition across r²SCAN's least direct gap, at Γ, is allowed: its Kane energy 2|p|²/m is 1.52 eV, as a mean over polarisations. That is summed over the 2 transitions within about 0.03 eV of the lowest.", "Some polarisation reaches 1 per μm at 6.80 eV, and at 7.25 eV all of them do, a spread of 0.45 eV. The first polarisation lies at 26° from c and the last along b, 90° apart.", "Up to 14 eV, the mean ε₂, smoothed, has a peak of 5.0 at 10.4 eV.", "The remaining notes are on the crystal's structure and ground state.", "The crystal lies 16 meV per atom above another structure of this formula, one built by analogy with a form of Er₂SiO₅, in space group C2/c."], "on_the_method": {"known_error": "We have no test with 4f electrons held in the core, and in our tests on 54 other crystals with direct gaps over 1.2 eV, it missed the refractive index measured below the gap by 3% on average."}}, "run_times": {"this_property": ["Our DFT code, HSE06 single point with band energies (32 atoms, 18 k-points, bands at 6 k-points): 4.3 min on 16 vCPUs (AMD EPYC).", "Our DFT code, r²SCAN single point with independent-particle optics, 2 runs (32 atoms, 48 k-points): 18 s (1 k-point for the optics, 102 empty bands) and 4.1 min (133 empty bands) on 16 vCPUs (AMD EPYC).", "Together these used 2.3 vCPU-hours."]}}